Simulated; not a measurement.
{"formula": "C3H9N3O2", "space_group": "P2_12_12_1", "property": "electric field gradients and quadrupole couplings", "method": {"name": "r²SCAN+rVV10", "program": "dft", "known_error": "In our tests on 74 crystals, 83 quadrupole couplings of various elements lay typically 10% from the measured ones, and within 25% four times in five, though small ones can be far off."}, "notes": ["The gradients are for atoms at rest. Vzz is the tensor's principal value of largest size. A coupling is the size of eQVzz/h, for the isotope's tabulated quadrupole moment Q (Stone, IAEA, INDC(NDS)-0833, 2021). A site's number counts its element's sites in the structure's order.", "Our tests had no ²H, and no ¹⁴N in a molecule. Where water or a CH₃, NH₃ or NH₄ group turns, a measured coupling is an average, and can be far smaller.", "The remaining notes are on the crystal's structure and ground state.", "In a crystal of molecules, the gap in r²SCAN+rVV10 was typically 35 to 45% narrower than by G₀W₀ in our tests."], "structure": {"cell": {"a": 6.943, "b": 6.588, "c": 11.7}, "sites": [["C", "4a", 0.0334, -0.0035, 0.4012], ["C", "4a", 0.1078, 0.3294, 0.7791], ["C", "4a", 0.1494, 0.9064, 0.9736], ["H", "4a", 0.0347, 0.5749, 0.2617], ["H", "4a", 0.0567, 1.0099, 0.9255], ["H", "4a", 0.087, 0.8862, 0.0583], ["H", "4a", 0.1476, 0.2735, 0.6927], ["H", "4a", 0.1234, 0.9394, 0.5619], ["H", "4a", 0.1529, 0.7595, 0.9305], ["H", "4a", 0.1813, 0.3965, 0.9937], ["H", "4a", 0.2091, 0.1139, 0.2767], ["H", "4a", 0.2323, 0.3826, 0.1405], ["O", "4a", 0.0669, 0.8138, 0.6931], ["O", "4a", 0.2396, 0.4015, 0.8399], ["N", "4a", 0.075, 0.0629, 0.2968], ["N", "4a", 0.1385, 0.4137, 0.0769], ["N", "4a", 0.1583, 0.0125, 0.4871]], "relaxed_in": "r²SCAN+rVV10", "starting_structure": "a calculated one from the Materials Project"}, "values": {"sites": {"C1": {"Vzz_1e21_V_per_m2": 2.55, "asymmetry": 0.03}, "C2": {"Vzz_1e21_V_per_m2": 4.08, "asymmetry": 0.35}, "C3": {"Vzz_1e21_V_per_m2": 3.17, "asymmetry": 0.06}, "H1": {"Vzz_1e21_V_per_m2": 2.82, "asymmetry": 0.22, "isotope": "2H", "quadrupole_coupling_size_MHz": 0.195, "highest_NQR_line_MHz": 0.157}, "H2": {"Vzz_1e21_V_per_m2": 2.7, "asymmetry": 0.07, "isotope": "2H", "quadrupole_coupling_size_MHz": 0.186, "highest_NQR_line_MHz": 0.143}, "H3": {"Vzz_1e21_V_per_m2": 2.77, "asymmetry": 0.08, "isotope": "2H", "quadrupole_coupling_size_MHz": 0.191, "highest_NQR_line_MHz": 0.147}, "H4": {"Vzz_1e21_V_per_m2": 2.47, "asymmetry": 0.04, "isotope": "2H", "quadrupole_coupling_size_MHz": 0.17, "highest_NQR_line_MHz": 0.13}, "H5": {"Vzz_1e21_V_per_m2": 2.69, "asymmetry": 0.26, "isotope": "2H", "quadrupole_coupling_size_MHz": 0.186, "highest_NQR_line_MHz": 0.151}, "H6": {"Vzz_1e21_V_per_m2": 2.66, "asymmetry": 0.07, "isotope": "2H", "quadrupole_coupling_size_MHz": 0.184, "highest_NQR_line_MHz": 0.141}, "H7": {"Vzz_1e21_V_per_m2": 2.91, "asymmetry": 0.22, "isotope": "2H", "quadrupole_coupling_size_MHz": 0.201, "highest_NQR_line_MHz": 0.162}, "H8": {"Vzz_1e21_V_per_m2": 3.16, "asymmetry": 0.2, "isotope": "2H", "quadrupole_coupling_size_MHz": 0.218, "highest_NQR_line_MHz": 0.175}, "H9": {"Vzz_1e21_V_per_m2": 3.49, "asymmetry": 0.17, "isotope": "2H", "quadrupole_coupling_size_MHz": 0.241, "highest_NQR_line_MHz": 0.191}, "O1": {"Vzz_1e21_V_per_m2": -12.3, "asymmetry": 0.54, "isotope": "17O", "quadrupole_coupling_size_MHz": 7.63, "highest_NQR_line_MHz": 2.18}, "O2": {"Vzz_1e21_V_per_m2": -12.3, "asymmetry": 0.43, "isotope": "17O", "quadrupole_coupling_size_MHz": 7.62, "highest_NQR_line_MHz": 2.21}, "N1": {"Vzz_1e21_V_per_m2": -7.34, "asymmetry": 0.45, "Vzz_axis": "at 88° to the line to its nearest atom, an H", "isotope": "14N", "quadrupole_coupling_size_MHz": 3.63, "highest_NQR_line_MHz": 3.13}, "N2": {"Vzz_1e21_V_per_m2": -8.25, "asymmetry": 0.38, "Vzz_axis": "at 88° to the line to its nearest atom, an H", "isotope": "14N", "quadrupole_coupling_size_MHz": 4.08, "highest_NQR_line_MHz": 3.44}, "N3": {"Vzz_1e21_V_per_m2": -8.6, "asymmetry": 0.42, "Vzz_axis": "at 85° to the line to its nearest atom, an H", "isotope": "14N", "quadrupole_coupling_size_MHz": 4.25, "highest_NQR_line_MHz": 3.64}}}, "ground_state": {"method": "r²SCAN+rVV10", "program": "dft", "energy_above_hull_meV_per_atom": 83, "magnetic_order": "none"}, "notes_on_the_results": {"notes": ["By Löwdin's projections, N1's p orbital along the axis of Vzz holds 1.67 electrons, and the two across it 1.30 each on average; N2's p orbital along the axis of Vzz holds 1.70 electrons, and the two across it 1.29 each on average; N3's p orbital along the axis of Vzz holds 1.64 electrons, and the two across it 1.23 each on average. These counts move charge from anions to cations, so they compare only between sites with like neighbours, and to about 0.03 electron. They can explain a change of tens of percent in a gradient, but no smaller one."]}, "run_times": {"this_property": ["r²SCAN+rVV10 single point with electric field gradients (68 atoms, 72 k-points): 13 s on 16 vCPUs (AMD EPYC).", "r²SCAN+rVV10 single point (68 atoms, 72 k-points): 50 s on 16 vCPUs (Intel Xeon).", "Together these used 17 vCPU-minutes."]}}